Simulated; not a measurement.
{"formula": "CsAgSe4", "space_group": "P2_12_12_1", "property": "Bader charges", "method": {"name": "r²SCAN+rVV10, with Bader's analysis of the density", "program": "our DFT code", "known_error": "In our tests on over 100 crystals, our DFT code's and VASP's mean charges of an element differed by 0.01 e in the median, and by about 0.3 e at most, in perchlorates, where our DFT code's match a calculation with all the electrons."}, "notes": ["Sites are numbered by element in the order of the structure's list, and are given only where an element's atoms differ by 0.05 e or more.", "A Bader charge is not an oxidation state: in a salt it's usually smaller, and in an alloy it also counts how the atoms share the space.", "Our own script averages the atoms' charges, and gives any maximum of the density on a bond between two like atoms of a non-metal or metalloid to those atoms.", "The remaining notes are on the crystal's structure and ground state.", "r²SCAN+rVV10 puts Cu's and Ag's filled d levels too high, so such a compound's gap is typically 0.6 to 1.1 eV too narrow, and can close."], "structure": {"cell": {"a": 5.807, "b": 9.018, "c": 13.744}, "sites": [["Cs", "4a", 0.1573, 0.0571, 0.3334], ["Ag", "4a", 0.0478, 0.1276, 0.0592], ["Se", "4a", 0.1012, 0.5758, 0.9254], ["Se", "4a", 0.1276, 0.6891, 0.612], ["Se", "4a", 0.1431, 0.3617, 0.8242], ["Se", "4a", 0.21, 0.862, 0.0968]], "relaxed_in": "r²SCAN+rVV10", "starting_structure": "a measured one from the Crystallography Open Database"}, "values": {"mean_charges_e": {"Cs": 0.8, "Ag": 0.27, "Se": -0.27}, "charges_of_unlike_sites_e": {"Se1": -0.08, "Se2": -0.4, "Se3": -0.13, "Se4": -0.46}, "mean_basin_volumes_Å3": {"Cs": 36.1, "Ag": 22.1, "Se": 30.4}}, "ground_state": {"method": "r²SCAN+rVV10", "program": "our DFT code", "energy_above_hull_meV_per_atom": 0, "magnetic_order": "none"}, "run_times": {"this_property": ["Our DFT code, r²SCAN+rVV10 single point with Bader charges (24 atoms, 60 k-points): 42 s on 16 vCPUs (AMD EPYC)."]}}